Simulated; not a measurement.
{"formula": "Fe3IrSi4", "space_group": "R3", "property": "magnetocrystalline anisotropy and orbital moments", "method": {"name": "r²SCAN with spin–orbit coupling, in the projected form, by second variation, summed by tetrahedra, without the spins' canting", "program": "dft", "known_error": "On 20 ferromagnetic metals in our tests, given their measured structures and orders, it had the measured easy direction for 16 and the anisotropy constant within a factor of two for 10, but another order can reverse its sign. r²SCAN has no unique form for spins that can tilt. On 60 random magnets with small cells, in the DFT code but with smearing, older PAW data and coarser k-meshes, the spin–orbit part in its multicollinear form, which we trust less, differed from the projected form's by a median of 21%, and had the other sign for 6."}, "notes": ["With so heavy an element, second variation can be a third off a self-consistent result.", "The anisotropy is for 0 K, and includes the dipolar energy. We haven't tested the orbital moments against measurements.", "An element's sites are numbered as they come in the structure.", "The remaining notes are on the crystal's structure and ground state.", "r²SCAN puts the magnetic metals Cr, Fe and Co too low in energy beside many of their compounds, so one that has been made can seem unstable, most of all where that element is among its competing phases.", "r²SCAN can give a metal moments that are too large, or that the real one lacks, and can choose the wrong order."], "caution": "The crystal's structure or ground state is in some doubt; see the notes after the results.", "values": {"anisotropy_constant_MJ_per_m3": 0.77, "anisotropy_energy_meV_per_magnetic_atom": 0.15, "easy_axis": "[1 0.83 −0.10]", "hard_axis": "[−0.64 1 −0.31]", "direction_is_clear_of_the_k_point_error": true, "orbital_moments_μB": {"spins along [1 0.83 −0.10]": {"Fe": 0.025, "Ir": 0.009}, "spins along [0.04 0.39 1]": {"Fe": 0.021, "Ir": 0.009}}}, "structure": {"cell": {"a": 6.402, "c": 7.904}, "sites": [["Fe", "9b", 0.0174, 0.254, 0], ["Ir", "3a", 0, 0, 0.5156], ["Si", "3a", 0, 0, 0.2143], ["Si", "9b", 0.1056, 0.7024, 0.4375]], "relaxed_in": "r²SCAN", "starting_structure": "a calculated one from the Materials Project"}, "ground_state": {"method": "r²SCAN", "program": "dft", "energy_above_hull_meV_per_atom": 35, "magnetic_order": "antiferromagnetic", "kind_of_order_is_decided_in_this_method": false}, "notes_on_the_results": {"notes": ["In the calculated order, spins are opposed in 2/3 of the Fe–Fe pairs at 2.73 Å and in none at 2.81 Å. The real crystal's pattern can be another.", "Spin–orbit coupling is added to the collinear state by second variation. In r²SCAN the spin moments within atomic spheres are Fe ±1.63, ±1.60 and ±0.99; Ir ±0.05; Si2 ±0.04 and 0.00 μB.", "The easiest direction is [1 0.83 −0.10]. Spins along [0.04 0.39 1] cost 0.150 meV per magnetic atom more, and along [−0.64 1 −0.31], the hardest, 0.266. The barrier between the first two is K = 0.77 MJ/m³, to within about 0.04 from the k-points and how they are summed. The order has less symmetry than the crystal, and this is for the domain whose spins are reversed by the shortest step along [211] and kept by that along [1 −1 −1].", "In meV per magnetic atom, the energy along [0.04 0.39 1] less that along [1 0.83 −0.10] is made of +0.168 from spin–orbit coupling in second variation with smearing, +0.001 from removing the smearing and −0.020 from the dipolar fields between the atoms (without a sample's shape). Half the change in each element's spin–orbit energy is Fe +0.008, Ir +0.141, Si +0.000. That splits what two elements cause together equally between them, and would add up to the first part if second order were exact.", "Orbital moments are means over a site's atoms, projected on orthogonalised (Löwdin) atomic orbitals, in second variation, and positive where parallel to the atom's spin.", "The dipolar part is summed over the spin density of the run without spin–orbit coupling. It leaves out each atom's field on itself, taking an atom to be all the points that lie nearest to it. With touching spheres as the atoms, it would be −0.019 meV per magnetic atom, in place of −0.020.", "In its projected form, r²SCAN sees the spin density only along the direction that is being tested, so a tilt of the spins away from that direction has no exchange field. Symmetry lets the spins cant when they lie along some of these directions. The projected form leaves out the energy of that canting, which can exceed the whole anisotropy, and reverse its sign.", "The finest k-mesh has 1,728 points. The directions' energies are summed on it by tetrahedra, which have no smearing but converge more slowly with the k-mesh. The density, the spin and orbital moments and the elements' shares have a Gaussian smearing of 0.1 eV. The PAW data and the cutoff, of 627 eV, are the defaults of the DFT code.", "The remaining notes are on the crystal's structure and ground state.", "The magnetic order is undecided, since the lowest states are too close to rank with confidence.", "In its magnetic order, a distortion strains the crystal by up to 1.1% and shifts atoms by up to 0.04 Å, which is averaged out in the structure that is given."]}, "run_times": {"this_property": ["r²SCAN single point (16 atoms, 216 k-points, spin-polarised): 85 s on 8 vCPUs (Intel Xeon).", "NumPy and SciPy, dipolar sum over the spin density: 8 s on 8 vCPUs (Intel Xeon).", "r²SCAN single point with force-theorem magnetic anisotropy, continued from the converged state (16 atoms, 216 k-points, 1,728-point k-mesh for the non-self-consistent bands, spin-polarised): 34 min on 8 vCPUs (Intel Xeon).", "Together these used 4.8 vCPU-hours."]}}